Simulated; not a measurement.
{"formula": "Nb4Pt5Ge5", "space_group": "I-4", "property": "refractive index and optical absorption", "method": {"name": "r²SCAN by independent particles, moved to HSE06's gap, without excitons, local fields, phonons or spin–orbit coupling", "program": "dft", "known_error": "In our tests on 54 crystals with direct gaps over 1.2 eV, it missed the refractive index measured below the gap by 3% on average, while Abbe numbers were about a quarter too high, and absorption near the edge was often only half the measured."}, "notes": ["If p, d or f levels of Pt form a band edge, spin–orbit coupling mixes them, which can brighten a weak or forbidden transition, though not one that parity forbids.", "The onsets share the error of HSE06's gap. In our tests on nine compounds of Pd, Pt or Ir without moments, none an oxide, fluoride or chloride, HSE06 missed the measured gap by 0.3 eV on average, either way.", "Coordinates of k are in the reciprocal axes of the conventional cell.", "The remaining notes are on the crystal's structure and ground state.", "In an intermetallic compound, boride, carbide or silicide of a transition metal, the gap in r²SCAN can be too wide as well as too narrow."], "caution": "Some of these results are doubtful; see the notes after them.", "values": {"refractive_index_at_long_wavelengths": 4.22, "electronic_permittivity": 17.8, "refractive_index_at_589_nm": 5.91, "refractive_index_at_589_nm_by_polarisation": {"across c": 5.95, "along c": 5.83}, "birefringence_at_long_wavelengths": 0.006, "birefringence_at_589_nm": 0.119, "abbe_number": null, "onset_of_direct_absorption_at_1_per_μm_eV": 1.72, "onset_above_band_gap_eV": 0.32, "onset_of_direct_absorption_at_10_per_μm_eV": 1.91, "direct_absorption_at_589_nm_per_μm": 19, "efficiency_of_an_ideal_solar_cell_0.5_μm_thick_by_direct_absorption_percent": 22.3}, "structure": {"cell": {"a": 9.469, "c": 6.031}, "sites": [["Nb", "8g", 0.0994, 0.2004, 0.2502], ["Pt", "2a", 0, 0, 0], ["Pt", "8g", 0.1053, 0.7104, 0.4859], ["Ge", "2c", 0, 0.5, 0.25], ["Ge", "8g", 0.0917, 0.2156, 0.7537]], "relaxed_in": "r²SCAN", "starting_structure": "a calculated one from the Open Quantum Materials Database"}, "ground_state": {"method": "r²SCAN", "program": "dft", "energy_above_hull_meV_per_atom": 2, "magnetic_order": "none"}, "notes_on_the_results": {"notes": ["Every transition is moved up by 0.45 eV, which makes the least direct gap 1.67 eV, as in HSE06. The band gap in HSE06 is 1.40 eV, and without phonons nothing is absorbed between the two.", "The transition across r²SCAN's least direct gap, at the zone-boundary point k = (0.5, 0.5, 0), is weak: its Kane energy 2|p|²/m is 0.05 eV, as a mean over polarisations (0.08 across c and 0.00 along c). The first transition at that point whose mean Kane energy is 1 eV or more lies 0.54 eV higher.", "Up to 9 eV, the mean ε₂, smoothed by 0.1 eV, has a peak of 29 at 2.8 eV.", "Light of 589 nm lies above the direct gap, so the index there is the real part of a complex one, which we haven't tested and which can change fast with the wavelength. The mean index rises by 0.4007 from 656 to 486 nm, for an Abbe number of 12.2, which doesn't count, since the crystal absorbs at or near those wavelengths.", "Sunlight (AM1.5G) offers 32.9 mA/cm² above the band gap of 1.40 eV, of which a film 500 nm thick on a mirror, with no reflection at its front, absorbs 22.2 by direct transitions. With only the radiative loss of a perfect absorber with that gap, a film's efficiency would be 22.3%.", "Spin–orbit coupling, which is left out, narrows the least direct gap by 0.08 eV, and may move the onsets by as much."]}, "run_times": {"this_property": ["HSE06 single point with band energies (14 atoms, 81 k-points, bands at 6 k-points): 41 s on 16 vCPUs (AMD EPYC).", "r²SCAN single point with independent-particle optics (14 atoms, 81 k-points, 204 bands, k·p interpolation between the k-points): 3.6 min on 4 vCPUs (Intel Xeon).", "r²SCAN single point with independent-particle optics (14 atoms, 81 k-points, 1 k-point for the optics, 65 empty bands): 97 s on 4 vCPUs (Intel Xeon).", "Together these used 32 vCPU-minutes."]}}